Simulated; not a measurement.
{"film": "Rh", "face": "Rh(111)", "precursor": "Rh(acac)(CO)2", "co_reactants": ["AlH3(N(CH3)3)"], "abbreviations": {"Hacac": "acetylacetone (enol), C5H8O2", "acac": "acetylacetonate, C5H7O2"}, "about": "A calculated cycle of thermal atomic layer deposition (ALD), in growth on one face of the film itself, so it says nothing of nucleation on another material. Its values are calculated, and use a measurement only where they say so. The precursor and the process may never have been tried, and volatility wasn't calculated. * marks an adsorbed species, (g) a gas and (s) a solid. Formulas show which atoms are joined, and no multiple bonds.", "caveat": "In rev-vdW-DF2's tests of this slab with Cl, CO and an adatom, a finer k-mesh than the energies' moved an energy of adsorption by up to 0.01 eV (0.6%), a wider cell (where the site was the same) by 0.04 eV (2.1%), and more held layers by 0.06 eV (3.0%), where the percentages are of those energies' mean size. The clean slab has no moment in rev-vdW-DF2, but r²SCAN+rVV10 has a magnetic state that is 3 meV an atom lower, which isn't used.", "series": ["Thermal ALD on Rh(111) with AlH3(N(CH3)3), in which the metal's precursor changes", "Thermal ALD on Rh(111) from Rh(acac)(CO)2, in which the co-reactant changes", "Thermal ALD from Rh(acac)(CO)2 and AlH3(N(CH3)3), in which the film or its face changes"], "conditions": "Rh(acac)(CO)2 at 10 Pa for 2 s, then AlH3(N(CH3)3) at 100 Pa for 10 s, each followed by 5 s in vacuum.", "method": {"slab": "The slab was cut from the crystal at rev-vdW-DF2's lattice (a = 3.811 Å), and is 6.6 Å thick, with its lowest 50% of atoms held.", "dft": "Plane-wave PAW DFT in our DFT code. Each adsorbed fragment and each step was calculated alone on a slab about 11 to 14 Å wide. Learned potentials proposed poses and paths, and rev-vdW-DF2 gave the structures and the adsorbates' harmonic vibrations. r²SCAN+rVV10, optB88-vdW and RPBE are single points on those. optB88-vdW is close kin to rev-vdW-DF2, so their agreement shows little. RPBE has no dispersion, and can leave a molecule unbound on those structures, which acts as a false barrier to its landing, so its kinetics means little for bulky precursors.", "network": "The steps were listed by rule: the loss of each ligand, the scissions of small fragments, chosen transfers of H and of ligands, and the ways to volatile products. A step outside that list may be faster. A metal complex or silane that any of our cycles doses is taken only in the pose in which it lands, even where a step makes it on the face. Some have a form that is lower by 0.2 to about 2 eV, so such a step can be far too slow. A larger ligand breaks down only by the one or two routes that a rough search with the learned potential PET-MAD found easiest, and takes H in one order. That choice matters: for one Ru precursor, adding other cycles' carbon fragments cut the growth 7 to 600 times, and the precursor's own deposition thousands of times. The co-reactant by itself runs on all this cycle's steps, which depend on the precursor's ligands, so its own deposit, and whether growth counts as self-limited, can differ greatly between cycles on one face.", "rates": "Harmonic transition-state theory, on the adsorbates' own modes less a saddle's lowest, with those under 50 cm⁻¹ raised to that, and ideal gases with their full entropy. There's no tunnelling, and equivalent paths count once. Diffusion and a molecule's landing in its adsorbed state are assumed to have no barrier. An atom joins or leaves a solid, with no barrier, as a bare adatom. On a flat face a lone one usually lies well above the solid, so the last ligand may leave more easily at a real step or island. A metal atom can also do so with one of the face's O, as at a kink, and in a further run with one halogen. Either can give etching, which may or may not be real. Where DFT's layers of a compound film's own elements, or of Al or Zn, gather into islands, atoms also pass straight between those and the solids, which can speed etching as well as growth, though a step's values are a lone adatom's. Other atoms first have to leave theirs.", "simulation": "Our own mean-field rate equations, with 15 sites a nm² and nothing fitted to measurements, ran from the clean face for up to 100 cycles. Residues can go on building up for thousands, so even a growth that isn't marked as still changing may later fall, or stop. By-products never return, one with a metal, Si or B but no C or H leaves no faster than its vapour pressure in that functional allows (where it isn't also a reactant, and the calculated solids and 100 Pa of O2 can make it up; RPBE's is often many powers of ten above the others', and can give false etching), and the face keeps its structure. In a cycle, residues stay on top and block the face, and a solid that their chemical potentials favour is only noted. The precursor was also run by itself, on the steps that all its cycles on this face share, and once more with its metal's carbides, nitrides, oxides and phosphides free to grow and one atomic layer of the film within reach. Any carbon of its own can also become graphite, with no barrier, in a third such run, and in no other. In those three its own O, and its N except on a nitride, are crowded as its other fragments are. No other solid has a surface of its own, so the model can miss the growth of an oxide that ends a real window. The cycles ended sooner only where they repeated exactly, or were very slow to integrate. Any others are marked as still changing if their deposit varied by over 5% plus 0.005 atoms a nm² in the last 30, unless they swing. A swing's mean can depend on the time steps. Bare foreign adatoms that are under 1e-20 a site name no solid, unless the face also holds islands of them, or bare carbon chains.", "crowding": "A fragment's binding weakens as in DFT's layers of it, or of one with the same two or more atoms other than H, and steeply beyond the densest, which a small cell can make too sharp for a large ligand. Any other, and NH3, is raised by the layer's spreading pressure times its van der Waals footprint, and if it's volatile by at most its binding. Any attraction in DFT's layers is left out, unless single atoms gather into islands. A gas with a calculated vapour pressure counts as volatile above 1e-4 Pa, a sharp switch that can itself start or stop the growth. Only this cycle's own layers lend their curves, so another cycle on this face may crowd the same fragment differently. A molecule that may lie on top of the layer takes almost no room, so one that evaporates slowly can pile up past a layer. A metal complex's saddle is raised as its reactants are, and any other by the mean of its two sides. There are no hydrogen bonds between unlike species, so NH3 and H2O are hindered too much. In 5678 of our rev-vdW-DF2 calculations of a fragment or a saddle in a layer of another, made after this rule was chosen, the mean rise was 0.52 eV, and 0.80 eV by this rule, whose mean error was 0.50 eV (77% of the rises' mean size). 40% of those layers were of O, CO, Cl or F, and 75% on pure metals. A full layer can jam, since a step's products need their whole size in it, which can give a false lack of growth. Growth can be very sensitive to those sizes: making one residue 7% smaller cut one cycle's a hundredfold, and giving fragments that differ only in H their own sizes, in place of one, moved some onsets by over 200 K, in several functionals alike. The model also assumes that H crowds only H, that bare metal atoms crowd only each other, that a co-reactant's own O, N, halogen, Si, B, Al or Zn species crowd only each other (but for O beside a halide or oxide precursor), and that all the rest crowd each other. In DFT's layers those groups do crowd each other. The assumption stands in for a real layer's defects and for reactions on top of it, so the groups' amounts can add up to more than a real face holds. One further run has a single group. Where a layer was calculated in two cells, and its lone fragment binds more strongly in the wider one than in the narrower, that gain is left out, as is any smaller repulsion. Once off its Al, the alane's amine is crowded with the precursor's residues, on its own layer's curve, but is raised by at most its binding."}, "checks_against_measurements": ["This model missed our pass mark against published processes (70% of each outcome right, and temperatures within 50 K, better than guessing their median and 75% in order). So did an earlier version, whose cases guided its changes. It ran at its own doses, on flat faces, and is fitted to no case, but wasn't built blind to any. Growth counted, self-limited or not, at any temperature that the paper tried, unless one foreign solid stayed favoured. The figures are rev-vdW-DF2's. Its new cases are too few for a pass. Of 6 processes that grew the metal, it grew it in 3, but all of those are just old cases with one more dose. In 6 that grew an oxide or a nitride, it grew no metal, but nothing else either. For 7 precursors, its temperatures of decomposition were a mean 219 K from the published ones (42% of the absolute temperature; +162 K with its sign), or 120 K (23%; +40 K) if their carbon can become graphite, against 85 K for guessing their median. Many of the published ones are only upper bounds, and one is disputed. On the old cases, which are no test of the changes, it grew the metal in 19 of the 24 that did (RPBE in 4, and rev-vdW-DF2 in 2 if every adsorbate crowds every other), and wrongly in 3 of the 11 that didn't. It was off by 78 K (16%; +58 K) in 18 lowest reported temperatures of growth, against 47 K for guessing, and by 267 K (50%; +255 K) in 8 of decomposition, or 126 K (24%; +37 K) with graphite, against 86 K. Temperatures outside 50 to 650 °C count as those ends, and without graphite 9 of the 15 precursors didn't decompose below 650 °C. Most of the processes that grew the metal burn the ligands of Ru, Rh or Ir, and none confirms the model's growth from a chloride, or of a silicide or an aluminide.", "Against the tabulated enthalpies of 26 whole reactions of 12 precursors (halides, carbonyls and RuO₄), for each molecule of precursor, the mean absolute error was 1.57 eV (47% of the mean size) in rev-vdW-DF2, 1.59 (47%) in r²SCAN+rVV10, 1.94 (57%) in optB88-vdW and 1.76 (52%) in RPBE. Every one was too far uphill in every method, so the methods' spread doesn't show this error. VASP repeated three of them in all but RPBE, and was a further 0.05 to 0.36 eV uphill (2% to 13% of the error). In rev-vdW-DF2, 93 differences between them of over 0.3 eV (5.1 on average) were 15% off, and 95% had the right sign. So rev-vdW-DF2 missed our pass mark (0.5 eV and 15%). For 3 that burn two precursors' ligands, the mean absolute error was 5.53 eV (8.9% of the mean size) in rev-vdW-DF2, 4.46 (7.1%) in r²SCAN+rVV10, 5.67 (9.1%) in optB88-vdW and 4.88 (7.8%) in RPBE. So rev-vdW-DF2 missed our pass mark (the same).", "Against 15 barriers of small molecules on Ru, Rh, Ir and NiAl, derived from measurements (three are those of functionals that match molecular beams, one of them RPBE), the mean absolute error was 0.41 eV (46% of the mean size) in rev-vdW-DF2, 0.50 (55%) in r²SCAN+rVV10, 0.35 (39%) in optB88-vdW and 0.16 (18%) in RPBE. On average rev-vdW-DF2 put the 7 from the gas 0.56 eV (77%) too low, the 5 splittings on the surface 0.29 eV (31%) too low and the 3 recombinations 0.28 eV (22%) too high. In rev-vdW-DF2, 29 differences between them of over 0.2 eV (0.87 on average) were 58% off, and 86% had the right sign. So rev-vdW-DF2 missed our pass mark (0.2 eV and 25%, with differences under 50% off and 85% right in sign). RPBE met it. Trends between faces are barely tested. No measured case had a halogen, a precursor or a large ligand, or was on Mo or a silicide.", "Against 9 binding energies of H, O and small molecules on Ru, Rh and Ir, derived from measurements, the mean absolute error was 0.33 eV (29% of the mean size) in rev-vdW-DF2, 0.49 (43%) in r²SCAN+rVV10, 0.33 (29%) in optB88-vdW and 0.29 (25%) in RPBE. In rev-vdW-DF2, all of them were too strong. RPBE's error is mostly that of NH₃ and two alkanes, which it binds too weakly or not at all. In rev-vdW-DF2, 7 differences between them of over 0.2 eV (0.61 on average) were 25% off, and 100% had the right sign. So rev-vdW-DF2 missed our pass mark (0.2 eV and 25%, with differences under 50% off and 85% right in sign). Trends between faces are barely tested. No measured case had a halogen, a precursor or a large ligand, or was on Mo or a compound."], "this_network": {"fragments": 97, "steps": {"with a saddle": 145, "with no saddle on their lowest proposed path": 1, "left out for want of a value": 1}, "layers": 19, "left_out": ["AlH2(acac)* → AlH2* + acac*"]}, "how_steps_are_given": "Each functional's list is the reaction energy and the barrier (electronic, in eV), and log10 of the rate constant per second at 200, 300 and 400 °C. All are for the bare face, and count from reactants that lie apart, so crowding changes them. A rate is the constant times each reactant's coverage, and a landing's is for one site at its dose's pressure. The bonds and the prefactor are rev-vdW-DF2's, and the prefactor goes with the electronic barrier at 300 °C. The lists of fastest steps rank only scissions, chosen transfers and desorption, and not additions or most other reverse steps, which may be faster.", "cycle": {"simulation": "rev-vdW-DF2's at 225 °C", "outcome": "unlimited growth, off the film's composition, with solid C favoured; the co-reactant by itself, from the clean face, goes on depositing its own metal", "its last cycle's balance for each Rh atom, to two figures, without traces but with side reactions, which an endless supply of gas can make huge": "Rh(acac)(CO)2(g) + 110000 AlH3(N(CH3)3)(g) → 110000 Al(s) + Rh(s) + 110000 N(CH3)3(g) + 0.29 CH2CO(g) + 0.2 C2H4(g) + 1.1 C2H2(g) + 3.7 CO(g) + 170000 H2(g) + 0.06 CH4(g)", "doubt": "For its gases to leave at 225 °C, the model's crowding has to weaken their binding: C2H2's by at least 1.0 eV. On a real face they may stay, or react in another way.", "route": "One closed route along that cycle's net flows, for one unit of Rh. Others run beside it, so its net reaction needn't be the balance. On balance this route takes up no AlH3(N(CH3)3).", "net": {"reaction": "Rh(acac)(CO)2(g) → Rh(s) + 3/2 C2H2(g) + 4 CO(g) + 2 H2(g)", "electronic energy, and free energy at 200, 300 and 400 °C with each gas at 1 bar, in eV": {"rev-vdW-DF2": [8.03, 2.73, 1.8, 0.86], "r²SCAN+rVV10": [8.67, 3.37, 2.44, 1.5], "optB88-vdW": [7.82, 2.52, 1.59, 0.65], "RPBE": [7.28, 1.98, 1.04, 0.11]}, "agreement": "The functionals agree on the sign at 300 °C, where they differ by up to 1.40 eV, or 82% of its mean size.", "by_other_methods": {"about": "Enthalpy at 298 K, partly from measurement. The gases and the solid's free atoms are in each method, in Gaussians, with rev-vdW-DF2's vibrations. The atoms condense by their elements' measured enthalpies of sublimation (CRC Handbook, 2000), and a compound forms from its elements in rev-vdW-DF2. It has no spin–orbit coupling, whose lowering of a heavy atom would put deposition further downhill. No rate or simulation uses it. Against the tabulated enthalpies of 12 reductions of gaseous halides and oxides by H₂, the mean absolute error was 0.46 eV (20% of the mean size) in ωB97M-V, 0.55 (23%) in ωB97M(2) and 0.35 (15%) in CCSD(T). So ωB97M-V missed our pass mark (0.5 eV and 15%). On the 26 reactions by which the slabs' methods were checked, the mean absolute error was 0.72 eV (21% of the mean size) in ωB97M-V, 0.85 (25%) in ωB97M(2) and 0.32 (9.4%) in CCSD(T). On the 3 that burn ligands, the mean absolute error was 1.68 eV (2.7% of the mean size) in ωB97M-V, 1.68 (2.7%) in ωB97M(2) and 0.32 (2.1%) in CCSD(T) (on the 1 that gave a value). No scored case had Rh or Ir.", "enthalpy_at_25_°C_eV": {"CCSD(T)": 5.59, "ωB97M-V": 5.53, "ωB97M(2)": 6.01}}}, "doses": [{"dose": "Rh(acac)(CO)2", "sum": "Rh(acac)(CO)2(g) → Rh(s) + 3/2 C2H2(g) + 4 CO(g) + 2 H2(g)", "steps": [{"step": "Rh(acac)(CO)2(g) → Rh(acac)(CO)2*", "rev-vdW-DF2": [-3.27, 0.0, 3.7, 3.7, 3.6], "r²SCAN+rVV10": [-3.95, 0.0, 3.7, 3.7, 3.6], "optB88-vdW": [-3.27, 0.0, 3.7, 3.7, 3.6], "RPBE": [-0.67, 0.0, 3.7, 3.1, 2.4]}, {"step": "Rh(acac)(CO)2* → Rh(CH3C(O)CHC(CH2)O)(CO)2* + H*", "rev-vdW-DF2": [-0.44, 0.35, 10.5, 10.9, 11.2], "r²SCAN+rVV10": [-0.55, 0.33, 10.7, 11.1, 11.4], "optB88-vdW": [-0.37, 0.43, 9.6, 10.2, 10.6], "RPBE": [-0.31, 0.42, 9.7, 10.3, 10.7], "bonds_at_the_saddle": "C–H 1.41 Å", "log10_prefactor": 14.0}, {"step": "Rh(CH3C(O)CHC(CH2)O)(CO)2* → Rh(CO)2* + CH3C(O)CHC(CH2)O*", "note": "Its top is the highest of several saddles.", "rev-vdW-DF2": [0.36, 1.0, 3.4, 5.2, 6.5], "r²SCAN+rVV10": [0.27, 1.09, 2.4, 4.4, 5.8], "optB88-vdW": [0.47, 1.01, 3.3, 5.2, 6.5], "RPBE": [0.46, 0.9, 4.5, 6.1, 7.3], "bonds_at_the_saddle": "Rh–O 2.11 Å", "log10_prefactor": 14.0}, {"step": "CH3C(O)CHC(CH2)O* → CH2C(O)CHC(CH2)O* + H*", "rev-vdW-DF2": [-0.4, 0.26, 10.7, 10.9, 11.1], "r²SCAN+rVV10": [-0.52, 0.2, 11.3, 11.4, 11.6], "optB88-vdW": [-0.29, 0.39, 9.3, 9.8, 10.2], "RPBE": [-0.12, 0.52, 7.9, 8.7, 9.2], "bonds_at_the_saddle": "C–H 1.44 Å", "log10_prefactor": 13.2}, {"step": "CH2C(O)CHC(CH2)O* → CH2C(O)CHC(CH)O* + H*", "rev-vdW-DF2": [0.54, 1.13, 3.2, 5.1, 6.4], "r²SCAN+rVV10": [0.63, 1.24, 2.0, 4.1, 5.5], "optB88-vdW": [0.62, 1.2, 2.4, 4.4, 5.8], "RPBE": [0.38, 0.99, 4.7, 6.3, 7.4], "bonds_at_the_saddle": "C–H 1.58 Å", "log10_prefactor": 15.0}, {"step": "CH2C(O)CHC(CH)O* → CH2C(O)CHCO* + CH*", "rev-vdW-DF2": [-0.68, 0.52, 7.8, 8.7, 9.4], "r²SCAN+rVV10": [-0.86, 0.52, 7.8, 8.7, 9.4], "optB88-vdW": [-0.59, 0.6, 7.0, 8.1, 8.8], "RPBE": [-0.45, 0.65, 6.4, 7.6, 8.4], "bonds_at_the_saddle": "C–C 1.82 Å", "log10_prefactor": 13.3}, {"step": "CH2C(O)CHCO* → CH2C(CH)O* + CO*", "rev-vdW-DF2": [-0.26, 0.82, 5.4, 6.9, 7.9], "r²SCAN+rVV10": [-0.28, 0.91, 4.4, 6.1, 7.3], "optB88-vdW": [-0.23, 0.81, 5.5, 7.0, 8.0], "RPBE": [-0.44, 0.6, 7.7, 8.8, 9.6], "bonds_at_the_saddle": "C–C 1.83 Å", "log10_prefactor": 14.1}, {"step": "CH2C(CH)O* → CH2C(C)O* + H*", "rev-vdW-DF2": [-0.1, 0.45, 10.3, 10.9, 11.4], "r²SCAN+rVV10": [-0.17, 0.56, 9.1, 10.0, 10.6], "optB88-vdW": [-0.02, 0.47, 10.1, 10.8, 11.3], "RPBE": [-0.04, 0.23, 12.6, 12.9, 13.1], "bonds_at_the_saddle": "C–H 1.55 Å", "log10_prefactor": 14.9}, {"step": "Rh(CO)2* → Rh(CO)* + CO*", "rev-vdW-DF2": [0.16, 0.29, 10.0, 10.6, 11.0], "r²SCAN+rVV10": [0.25, 0.35, 9.4, 10.1, 10.5], "optB88-vdW": [0.13, 0.24, 10.6, 11.0, 11.4], "RPBE": [0.0, 0.12, 11.8, 12.0, 12.2], "bonds_at_the_saddle": "Rh–O 3.14 Å", "log10_prefactor": 13.1}, {"step": "CH2C(C)O* → CH2CO* + C*", "rev-vdW-DF2": [-0.29, 0.55, 8.4, 9.3, 10.0], "r²SCAN+rVV10": [-0.39, 0.65, 7.3, 8.5, 9.3], "optB88-vdW": [-0.27, 0.54, 8.5, 9.4, 10.1], "RPBE": [-0.27, 0.39, 10.1, 10.8, 11.2], "bonds_at_the_saddle": "C–C 1.99 Å", "log10_prefactor": 14.2}, {"step": "CH2CO* → CHCO* + H*", "rev-vdW-DF2": [-0.17, 0.5, 9.6, 10.3, 10.8], "r²SCAN+rVV10": [-0.14, 0.56, 8.9, 9.7, 10.3], "optB88-vdW": [-0.12, 0.55, 9.0, 9.8, 10.4], "RPBE": [-0.26, 0.4, 10.6, 11.2, 11.6], "bonds_at_the_saddle": "C–H 1.54 Å", "log10_prefactor": 14.7}, {"step": "CHCO* → CO* + CH*", "rev-vdW-DF2": [-1.19, 0.24, 11.0, 11.4, 11.7], "r²SCAN+rVV10": [-1.33, 0.2, 11.4, 11.8, 12.0], "optB88-vdW": [-1.13, 0.32, 10.1, 10.7, 11.0], "RPBE": [-1.11, 0.31, 10.2, 10.8, 11.1], "bonds_at_the_saddle": "C–C 1.59 Å", "log10_prefactor": 13.5}, {"step": "Rh(CO)* → Rh* + CO*", "rev-vdW-DF2": [0.14, 0.35, 9.2, 9.9, 10.3], "r²SCAN+rVV10": [0.17, 0.31, 9.6, 10.2, 10.6], "optB88-vdW": [0.18, 0.34, 9.3, 9.9, 10.4], "RPBE": [0.25, 0.42, 8.5, 9.3, 9.8], "bonds_at_the_saddle": "Rh–C 2.54 Å", "log10_prefactor": 12.9}, {"step": "CO* → CO(g)", "times": "4", "rev-vdW-DF2": [2.1, 2.1, -5.7, -1.9, 0.7], "r²SCAN+rVV10": [2.3, 2.3, -7.8, -3.7, -0.8], "optB88-vdW": [2.0, 2.0, -4.6, -1.0, 1.5], "RPBE": [1.58, 1.58, -0.2, 2.7, 4.6], "log10_prefactor": 16.6}, {"step": "C* + H* → CH*", "rev-vdW-DF2": [-0.28, 0.74, 5.5, 6.9, 7.8], "r²SCAN+rVV10": [-0.17, 0.82, 4.7, 6.2, 7.3], "optB88-vdW": [-0.35, 0.74, 5.5, 6.9, 7.9], "RPBE": [-0.37, 0.73, 5.6, 7.0, 8.0], "bonds_at_the_saddle": "C–H 1.61 Å", "log10_prefactor": 13.4}, {"step": "2 CH* → C2H2*", "times": "3/2", "rev-vdW-DF2": [0.46, 1.14, 0.6, 2.8, 4.3], "r²SCAN+rVV10": [0.57, 1.21, -0.1, 2.1, 3.7], "optB88-vdW": [0.4, 1.13, 0.7, 2.9, 4.4], "RPBE": [0.4, 1.13, 0.8, 2.9, 4.4], "bonds_at_the_saddle": "C–C 2.31 Å", "log10_prefactor": 12.8}, {"step": "C2H2* → C2H2(g)", "times": "3/2", "rev-vdW-DF2": [2.86, 2.86, -13.0, -7.8, -4.2], "r²SCAN+rVV10": [3.15, 3.15, -16.1, -10.4, -6.4], "optB88-vdW": [2.71, 2.71, -11.5, -6.6, -3.1], "RPBE": [2.1, 2.1, -5.0, -1.2, 1.5], "log10_prefactor": 17.3}, {"step": "2 H* → H2*, with no saddle by assumption", "times": "2", "note": "Many starts of H2* fell apart as they relaxed on the learned potential PET-MAD, so the simulation lets it split and rejoin with no saddle, beside any path that has one. DFT didn't test that.", "reaction_energy_eV": {"rev-vdW-DF2": 0.57, "r²SCAN+rVV10": 0.62, "optB88-vdW": 0.53, "RPBE": 0.53}}, {"step": "H2* → H2(g)", "times": "2", "rev-vdW-DF2": [0.47, 0.47, 9.4, 10.2, 10.7], "r²SCAN+rVV10": [0.65, 0.65, 7.4, 8.6, 9.3], "optB88-vdW": [0.39, 0.39, 10.3, 10.9, 11.3], "RPBE": [0.22, 0.22, 12.0, 12.3, 12.6], "log10_prefactor": 14.3}, {"step": "Rh* → Rh(s)", "reaction_energy_eV": {"rev-vdW-DF2": -1.55, "r²SCAN+rVV10": -1.62, "optB88-vdW": -1.47, "RPBE": -1.36}}]}]}, "competing_reactions": {"fastest_steps_of_each_reactant_and_ligand": {"Rh(acac)(CO)2*": [{"step": "Rh(acac)(CO)2* → Rh(acac)(CO)* + CO*", "rev-vdW-DF2": [-0.12, 0.24, 10.6, 11.0, 11.3], "r²SCAN+rVV10": [-0.1, 0.23, 10.6, 11.1, 11.4], "optB88-vdW": [-0.08, 0.25, 10.5, 10.9, 11.3], "RPBE": [-0.17, 0.24, 10.6, 11.0, 11.3], "bonds_at_the_saddle": "Rh–C 2.66 Å", "log10_prefactor": 13.1}, {"step": "Rh(acac)(CO)2* → Rh(CH3C(O)CHC(CH2)O)(CO)2* + H*", "values": "as above"}, {"step": "Rh(acac)(CO)2* → Rh(CO)2* + acac*", "note": "Its top is the highest of several saddles.", "rev-vdW-DF2": [0.21, 0.96, 3.4, 5.1, 6.4], "r²SCAN+rVV10": [0.13, 0.95, 3.4, 5.2, 6.4], "optB88-vdW": [0.35, 0.98, 3.1, 4.9, 6.2], "RPBE": [0.41, 0.9, 4.0, 5.6, 6.8], "bonds_at_the_saddle": "Rh–O 2.63 Å", "log10_prefactor": 13.6}, {"step": "Rh(acac)(CO)2* → Rh(acac)(CO)2(g)", "rev-vdW-DF2": [3.27, 3.27, -15.3, -9.2, -5.0], "r²SCAN+rVV10": [3.95, 3.95, -22.5, -15.2, -10.1], "optB88-vdW": [3.27, 3.27, -15.3, -9.3, -5.0], "RPBE": [0.67, 0.67, 12.4, 13.1, 13.1], "log10_prefactor": 19.5}], "AlH3(N(CH3)3)*": [{"step": "AlH3(N(CH3)3)* → AlH2(N(CH3)3)* + H*", "rev-vdW-DF2": [-0.1, 0.04, 13.0, 13.1, 13.1], "r²SCAN+rVV10": [-0.08, 0.06, 13.0, 13.1, 13.1], "optB88-vdW": [-0.08, 0.05, 13.0, 13.1, 13.1], "RPBE": [-0.09, 0.06, 13.0, 13.1, 13.1], "bonds_at_the_saddle": "Al–H 2.38 Å", "log10_prefactor": 13.5}, {"step": "AlH3(N(CH3)3)* → AlH3* + N(CH3)3*", "rev-vdW-DF2": [0.35, 1.49, -1.6, 1.0, 2.9], "r²SCAN+rVV10": [0.4, 1.61, -2.9, -0.1, 1.9], "optB88-vdW": [0.28, 1.45, -1.2, 1.3, 3.1], "RPBE": [0.73, 1.54, -2.1, 0.6, 2.5], "bonds_at_the_saddle": "Al–N 3.30 Å", "log10_prefactor": 14.1}, {"step": "AlH3(N(CH3)3)* → AlH3(N(CH3)3)(g)", "rev-vdW-DF2": [4.02, 4.02, -25.0, -17.7, -12.6], "r²SCAN+rVV10": [4.65, 4.65, -31.7, -23.3, -17.4], "optB88-vdW": [3.84, 3.84, -23.1, -16.1, -11.3], "RPBE": [2.84, 2.84, -12.4, -7.3, -3.8], "log10_prefactor": 17.6}], "acac*": [{"step": "acac* → CH3C(O)CHC(CH2)O* + H*", "rev-vdW-DF2": [-0.29, 0.39, 10.5, 11.1, 11.4], "r²SCAN+rVV10": [-0.41, 0.32, 11.2, 11.6, 11.9], "optB88-vdW": [-0.25, 0.46, 9.8, 10.4, 10.9], "RPBE": [-0.26, 0.43, 10.1, 10.7, 11.2], "bonds_at_the_saddle": "C–H 1.42 Å", "log10_prefactor": 14.5}], "CO*": [{"step": "CO* → CO(g)", "values": "as above"}, {"step": "CO* → C* + O*", "rev-vdW-DF2": [0.96, 2.8, -16.9, -11.8, -8.2], "r²SCAN+rVV10": [0.79, 2.83, -17.2, -12.1, -8.4], "optB88-vdW": [1.0, 2.84, -17.4, -12.2, -8.5], "RPBE": [1.24, 3.04, -19.5, -13.9, -10.0], "bonds_at_the_saddle": "C–O 1.86 Å", "log10_prefactor": 12.8}], "N(CH3)3*": [{"step": "N(CH3)3* → CH3N(CH2)CH3* + H*", "rev-vdW-DF2": [-0.17, 0.7, 6.8, 7.9, 8.6], "r²SCAN+rVV10": [-0.23, 0.68, 6.9, 8.0, 8.7], "optB88-vdW": [-0.07, 0.81, 5.6, 6.8, 7.7], "RPBE": [-0.01, 0.84, 5.2, 6.6, 7.5], "bonds_at_the_saddle": "C–H 1.47 Å", "log10_prefactor": 14.0}, {"step": "N(CH3)3* → N(CH3)3(g)", "rev-vdW-DF2": [1.33, 1.33, 3.6, 5.9, 7.5], "r²SCAN+rVV10": [1.6, 1.6, 0.7, 3.5, 5.4], "optB88-vdW": [1.4, 1.4, 2.8, 5.2, 6.9], "RPBE": [0.1, 0.1, 13.0, 13.1, 13.1], "log10_prefactor": 17.6}]}, "the_precursor_alone": {"about": "One dose and purge of the precursor on the clean face at 400 °C, in rev-vdW-DF2's simulation.", "gases_given_off_less_taken_up_per_nm2": {"CO(g)": 180, "H2(g)": 93, "C2H2(g)": 57, "Rh(acac)(CO)2(g)": -51, "CH2CO(g)": 30}, "left_on_each_nm2": {"C2*": 4.8, "C*": 1.1, "CHC*": 0.07}, "one_of_its_routes": "Rh(acac)(CO)2(g) → Rh(s) + CH2CO(g) + C2H2(g) + 3 CO(g) + 3/2 H2(g)", "steps": [{"step": "Rh(acac)(CO)2(g) → Rh(acac)(CO)2*", "values": "as above"}, {"step": "Rh(acac)(CO)2* → Rh(CH3C(O)CHC(CH2)O)(CO)2* + H*", "values": "as above"}, {"step": "Rh(CH3C(O)CHC(CH2)O)(CO)2* → Rh(CO)2* + CH3C(O)CHC(CH2)O*", "values": "as above"}, {"step": "CH3C(O)CHC(CH2)O* → CH2C(O)CHC(CH2)O* + H*", "values": "as above"}, {"step": "CH2C(O)CHC(CH2)O* → CH2C(O)CHC(CH)O* + H*", "values": "as above"}, {"step": "CH2C(O)CHC(CH)O* → CH2C(O)CHCO* + CH*", "values": "as above"}, {"step": "CH2C(O)CHCO* → CH2C(CH)O* + CO*", "values": "as above"}, {"step": "CH2C(CH)O* → CH2C(C)O* + H*", "values": "as above"}, {"step": "Rh(CO)2* → Rh(CO)* + CO*", "values": "as above"}, {"step": "CH2C(C)O* → CH2CO* + C*", "values": "as above"}, {"step": "CH2CO* → CH2CO(g)", "rev-vdW-DF2": [1.78, 1.78, -0.5, 2.7, 4.9], "r²SCAN+rVV10": [2.08, 2.08, -3.7, 0.0, 2.6], "optB88-vdW": [1.71, 1.71, 0.2, 3.3, 5.4], "RPBE": [0.81, 0.81, 9.8, 11.2, 12.1], "log10_prefactor": 18.3}, {"step": "Rh(CO)* → Rh* + CO*", "values": "as above"}, {"step": "CO* → CO(g)", "times": "3", "values": "as above"}, {"step": "C* + H* → CH*", "values": "as above"}, {"step": "2 CH* → C2H2*", "values": "as above"}, {"step": "C2H2* → C2H2(g)", "values": "as above"}, {"step": "2 H* → H2*", "times": "3/2", "rev-vdW-DF2": [0.57, 0.59, 7.6, 8.9, 9.8], "r²SCAN+rVV10": [0.62, 0.63, 7.1, 8.5, 9.4], "optB88-vdW": [0.53, 0.57, 8.1, 9.3, 10.1], "RPBE": [0.53, 0.55, 8.1, 9.3, 10.1], "bonds_at_the_saddle": "H–H 1.17 Å", "log10_prefactor": 14.1}, {"step": "H2* → H2(g)", "times": "3/2", "values": "as above"}, {"step": "Rh* → Rh(s)", "values": "as above"}]}, "by_thermodynamics": {"about": "Each reactant's most favourable overall reaction by itself or with the film, whatever its rate, among the calculated solids and this network's gases, by rev-vdW-DF2's free energy at 300 °C.", "Rh(acac)(CO)2": {"reaction": "Rh(acac)(CO)2(g) → Rh(s) + 13/4 C(s) + 2 CO2(g) + 7/4 CH4(g)", "electronic energy, and free energy at 200, 300 and 400 °C with each gas at 1 bar, in eV": {"rev-vdW-DF2": [-2.56, -4.16, -4.47, -4.76], "r²SCAN+rVV10": [-2.56, -4.16, -4.46, -4.75], "optB88-vdW": [-2.48, -4.07, -4.38, -4.67], "RPBE": [-2.2, -3.8, -4.1, -4.4]}, "agreement": "The functionals agree on the sign at 300 °C, where they differ by up to 0.37 eV, or 9% of its mean size."}, "AlH3(N(CH3)3)": {"reaction": "AlH3(N(CH3)3)(g) → AlN(s) + 3 CH4(g)", "electronic energy, and free energy at 200, 300 and 400 °C with each gas at 1 bar, in eV": {"rev-vdW-DF2": [-4.87, -5.97, -6.21, -6.44], "r²SCAN+rVV10": [-5.29, -6.39, -6.63, -6.86], "optB88-vdW": [-4.94, -6.04, -6.27, -6.5], "RPBE": [-4.98, -6.09, -6.32, -6.55]}, "agreement": "The functionals agree on the sign at 300 °C, where they differ by up to 0.42 eV, or 7% of its mean size."}}, "decomposition_in_the_gas": {"method": "Single points in Gaussian bases in our DFT code, on PBE0-D3(BJ) structures, for the single steps that a search with the learned potential OrbMol-v2 found likeliest. Saddles have transition-state theory's rates, and bonds that break without one a ceiling, from rejoining at every collision. The rates are for 10 Pa of the vapour in 100 Pa of N2, and are forward ones alone, so less is lost where the products rejoin. Surfaces, chains and routes of several steps aren't counted, and can be far faster. Against 5 measured rates of silanes' and aluminium alkyls' eliminations at high pressure, the rates were off by a mean factor of 18.1 in ωB97M-V, 19.8 in PBE0-D3(BJ) and 86.0 in r²SCAN-D4. As free-energy barriers, in ωB97M-V, 8 differences between them of over 0.2 eV (0.68 on average) were 29% off, and 100% had the right sign. So ωB97M-V missed our pass mark (tenfold, with differences under 50% off and 85% right in sign). No transition metal's rate was checked, nor the slowing at low pressure. These rates aren't in the simulation.", "Rh(acac)(CO)2": {"no_result": "It isn't given here."}, "AlH3(N(CH3)3)": {"fastest_at_400_°C": "AlH3(N(CH3)3) → AlH3 + N(CH3)3", "log10 of a ceiling on the calculated channels' forward rate per second at 200, 300 and 400 °C": {"ωB97M-V": [2.3, 4.2, 5.3], "PBE0-D3(BJ)": [2.3, 4.2, 5.3], "r²SCAN-D4": [2.0, 4.1, 5.2], "ωB97M(2)": [2.2, 4.2, 5.3], "CCSD(T)": [2.1, 4.1, 5.3]}}}}, "simulated_growth": {"about": "Simulated every 25 °C. Growth is the metal's atoms a nm² in the last cycle, and counts from 0.15. It's unlimited, as in chemical vapour deposition, if it's over 30 or if a dose of the precursor by itself still deposits over a quarter as much after 200 to 1,900 s of it, on the shared steps, which lack any traps or routes that this cycle's add. That deposit may then still be changing, by tenfold or more. What one reactant deposits otherwise is named at about that share, and etching is a net loss of the metal. Such rates assume an endless supply of gas. Self-limited growth needn't be saturated, since the cycle may clear the residues that stop a reactant by itself. A window is where growth is self-limited, the metal's share of the deposit is within 9 at.% of the film's, the precursor doesn't go on depositing with its residues, and no foreign solid is named. One is named only if it's favoured at the end of every dose (in unlimited growth, of the precursor's), among the elements and the incomplete set of compounds, nearly all binary, that were calculated. The face also has to hold over one atom a nm² of each of its foreign elements, even if only in whole ligands, so a solid may be favoured within a window too. Of several, the one that gains most for each of its atoms is named, though another may be more stable. All four functionals put every checked deposition from a halide, a carbonyl or RuO4 too far uphill, by about half of its enthalpy's mean size, so a lack of growth, or etching, may be false even where they agree.", "doubt": "The precursor's carbon has no sink in the model's main runs, so any that stays shuts the face, and limits the growth by assumption. A lack of deposition by the precursor alone, or a window's upper end, is therefore no sign that it's stable. In the other limit, if its carbon can also become graphite with no barrier, which may be too easy, the precursor alone first goes on depositing at 150 °C in rev-vdW-DF2. Only bare C atoms and chains become graphite, so any other fragments can jam the face, and delay that by over 100 K. Near or below the simulated amounts of CHC*, DFT's layers rebuild the face or react, so their saturation is unsure, and a real face may go on reacting.", "rev-vdW-DF2": {"outcomes": {"50 °C": "no growth of Rh, with solid C favoured", "75 °C": "no growth of Rh, with solid RhAl favoured; the co-reactant by itself, from the clean face, goes on depositing its own metal", "100 to 200 °C": "the cycles deposit an excess of the co-reactant's metal, with solid RhAl favoured; the co-reactant by itself, from the clean face, goes on depositing its own metal", "225 to 650 °C": "unlimited growth, off the film's composition, with solid C favoured; the co-reactant by itself, from the clean face, goes on depositing its own metal"}, "°C": [100, 150, 200, 250, 300, 350, 400], "Rh in a cycle": [0.0098, 0, 0.023, 0.49, 3.0, 13, 48], "Al in a cycle": [4.9, 220, 4600, 55000, 420000, 2400000, 10000000], "Rh from the precursor alone, with no sink for its carbon": [0.0079, 0, 0.009, 0.26, 1.7, 11, 47], "Rh from the precursor alone, if its residues can form solids, and its carbon graphite, with no barrier": [0.013, 1.1, 26, 460, 4900, 30000, 100000], "atoms from AlH3(N(CH3)3) alone, in one dose after a long exposure of the clean face": [5.7, 220, 4600, 55000, 420000, 2400000, 10000000], "C left in broken ligands by its first dose": [5.2, 6.8, 14, 12, 11, 11, 11], "at_75_°C_where_the_cycles_give_no_growth": {"left_on_each_nm2": {"Al*": 16, "CO*": 7.4, "Al(N(CH3)3)*": 3.3, "CH3C*": 2.9}, "most_limiting_step": "CO* → CO(g), in the dose and purge of AlH3(N(CH3)3). Its barrier on the bare face is 2.10 eV. Made ten times faster both ways, it raises the growth a few cycles later from 0.0012 to 0.0028, the most of 2 tried that pile up no residue. Over the last 20 of 200 more cycles the mean growth is 0.0032 with that haste, and 0.0012 without."}}, "r²SCAN+rVV10": {"outcomes": {"50 to 100 °C": "no growth of Rh, with solid C favoured", "125 °C": "no growth of Rh, with solid RhAl favoured; the co-reactant by itself, from the clean face, goes on depositing its own metal", "150 to 250 °C": "the cycles deposit an excess of the co-reactant's metal, with solid RhAl favoured; the co-reactant by itself, from the clean face, goes on depositing its own metal", "275 to 575 °C": "unlimited growth, off the film's composition, with solid C favoured; the co-reactant by itself, from the clean face, goes on depositing its own metal", "600 °C": "unlimited growth, off the film's composition, with solid RhAl favoured; the co-reactant by itself, from the clean face, goes on depositing its own metal", "625 °C": "unlimited growth, off the film's composition, with solid C favoured; the co-reactant by itself, from the clean face, goes on depositing its own metal", "650 °C": "unlimited growth, off the film's composition, with solid RhAl favoured; the co-reactant by itself, from the clean face, goes on depositing its own metal"}, "°C": [100, 150, 200, 250, 300, 350, 400], "Rh in a cycle": [0, 0, 0, 0.095, 1.0, 4.3, 16], "Al in a cycle": [0, 5.2, 160, 2600, 26000, 190000, 960000], "Rh from the precursor alone, with no sink for its carbon": [0, 0.029, 0, 0.042, 0.4, 2.4, 14], "Rh from the precursor alone, if its residues can form solids, and its carbon graphite, with no barrier": [0.0082, 0.077, 3.3, 69, 860, 7000, 40000], "atoms from AlH3(N(CH3)3) alone, in one dose after a long exposure of the clean face": [0.094, 6.7, 160, 2600, 26000, 190000, 960000], "still_changing_in_the_last_cycle": "150 °C", "C left in broken ligands by its first dose": [8.6, 6.2, 9.4, 14, 12, 12, 12], "at_125_°C_where_the_cycles_give_no_growth": {"left_on_each_nm2": {"Al*": 16, "CO*": 5.6, "CH3C*": 4.0, "Al(N(CH3)3)*": 3.4}, "most_limiting_step": "The face is still slowly filling with C, of which the doses remove less than they bring."}}, "optB88-vdW": {"outcomes": {"50 °C": "no growth of Rh, with solid C favoured; the co-reactant by itself, from the clean face, goes on depositing its own metal", "75 to 175 °C": "the cycles deposit an excess of the co-reactant's metal, with solid RhAl favoured; the co-reactant by itself, from the clean face, goes on depositing its own metal", "200 to 650 °C": "unlimited growth, off the film's composition, with solid C favoured; the co-reactant by itself, from the clean face, goes on depositing its own metal"}, "°C": [100, 150, 200, 250, 300, 350, 400], "Rh in a cycle": [0.012, 0, 0.2, 2.8, 23, 140, 510], "Al in a cycle": [15, 620, 12000, 130000, 910000, 4800000, 11000000], "Rh from the precursor alone, with no sink for its carbon": [0.021, 0, 0.16, 2.5, 22, 140, 510], "Rh from the precursor alone, if its residues can form solids, and its carbon graphite, with no barrier": [0.02, 2.9, 15, 160, 2500, 26000, 120000], "atoms from AlH3(N(CH3)3) alone, in one dose after a long exposure of the clean face": [16, 620, 12000, 130000, 910000, 4800000, 11000000], "still_changing_in_the_last_cycle": "100 °C", "C left in broken ligands by its first dose": [9.2, 9.7, 15, 12, 11, 10, 10], "at_50_°C_where_the_cycles_give_no_growth": {"left_on_each_nm2": {"Al*": 14, "CO*": 4.7, "Al(N(CH3)3)*": 3.4, "CH2C(O)CHC(CH2)O*": 1.7}, "most_limiting_step": "Rh(CH3C(O)CHC(CH2)O)(CO)2* → Rh(CO)2* + CH3C(O)CHC(CH2)O*, in the dose and purge of Rh(acac)(CO)2. Its barrier on the bare face is 1.01 eV. Made ten times faster both ways, it raises the growth a few cycles later from 5.3e-05 to 0.00025, the most of 18 tried that pile up no residue. Over the last 20 of 200 more cycles the mean growth is 0.00023 with that haste, and 5.7e-05 without."}}, "RPBE": {"outcomes": {"50 °C": "no growth of Rh, with solid C favoured", "75 °C": "no growth of Rh, with solid RhAl favoured", "100 to 650 °C": "the cycles deposit an excess of the co-reactant's metal, with solid RhAl favoured; the co-reactant by itself, from the clean face, goes on depositing its own metal"}, "°C": [100, 150, 200, 250, 300, 350, 400], "Rh in a cycle": [0, 0, 0, 0, 0.013, 0.037, 0.04], "Al in a cycle": [1.2, 38, 940, 13000, 110000, 710000, 3300000], "Rh from the precursor alone, with no sink for its carbon": [0.0064, 0, 0, 0, 0, 0, 0], "Rh from the precursor alone, if its residues can form solids, and its carbon graphite, with no barrier": [0.021, 0.55, 3.9, 23, 150, 210, 120], "atoms from AlH3(N(CH3)3) alone, in one dose after a long exposure of the clean face": [0.64, 37, 940, 13000, 110000, 710000, 3300000], "C left in broken ligands by its first dose": [1.8, 1.8, 2.5, 3.0, 2.8, 2.6, 2.5], "at_75_°C_where_the_cycles_give_no_growth": {"left_on_each_nm2": {"Al*": 11, "Al(N(CH3)3)*": 3.4, "CH*": 3.0, "CO*": 1.7}, "most_limiting_step": "None was confirmed. Making CO* → CO(g) ten times faster both ways raises the growth a few cycles later from 0.0033 to 0.012, the most of 4 tried that pile up no residue, but that gain fades. Over the last 20 of 200 more cycles the mean growth is 0.0011 with that haste, and 0.002 without. No other step was followed so long."}}, "rev-vdW-DF2, if every adsorbate crowds every other": {"50 to 100 °C": "no growth of Rh, with solid C favoured", "125 °C": "no growth of Rh, with solid RhAl favoured", "150 °C": "no growth of Rh, with solid C favoured", "175 to 650 °C": "no growth of Rh, with solid RhAl favoured"}}, "one_simulated_cycle": {"about": "Cycle 7 of rev-vdW-DF2's simulation at 225 °C, on each nm². Only the largest amounts are given.", "doses": [{"dose": "Rh(acac)(CO)2", "gases_given_off_less_taken_up": {"H2(g)": 0.85, "CO(g)": 0.56, "Rh(acac)(CO)2(g)": -0.15, "C2H2(g)": 0.14, "N(CH3)3(g)": 0.09, "CH2CO(g)": 0.044}, "left_after_its_purge": {"Al*": 16, "CHC*": 3.3, "Al(N(CH3)3)*": 2.4, "CH3C*": 2.1, "AlH*": 1.9, "CH*": 1.4}}, {"dose": "AlH3(N(CH3)3)", "gases_given_off_less_taken_up": {"H2(g)": 26000, "AlH3(N(CH3)3)(g)": -17000, "N(CH3)3(g)": 17000, "C2H2(g)": 0.035, "C2H4(g)": 0.029, "CH4(g)": 0.0092}, "left_after_its_purge": {"Al*": 16, "CHC*": 2.6, "CH3C*": 2.6, "Al(N(CH3)3)*": 2.5, "CH*": 1.8, "AlH*": 1.7}}]}, "simulated_window_up_to_400_°C": {"rev-vdW-DF2": "none", "r²SCAN+rVV10": "none", "optB88-vdW": "none", "RPBE": "none", "agreement": "No functional has one.", "rev-vdW-DF2, if every adsorbate crowds every other": "none", "rev-vdW-DF2, if the steps whose tops weren't found have no barrier": "none"}}